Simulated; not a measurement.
{"formula": "ErMg2", "space_group": "P6_3/mmc", "property": "surface energy and work function", "of": {"face": "(1 0 -1 0)", "termination": "half a plane of Mg, with 2 Mg at 0.89 Å and Er2Mg at 1.75 Å beneath it as cut"}, "method": {"name": "r²SCAN on a slab", "program": "our DFT code", "known_error": "In our r²SCAN tests, work functions were 0.2 eV too low on average and up to 0.7 (37 faces of 16 crystals), and five elements' mean surface energies within 21% of measurement; compounds' are untested."}, "notes": ["The surface stress is rough: in our test on one face of a metal, it went from 0.8 to 1.9 N/m with the mesh and the thickness.", "The cut leaves half of one plane on each side, and a face that ends in a whole plane can have very different values.", "The cut breaks 23.9 Er–Mg (3.51 to 3.52 Å), 17.1 Mg–Mg (3.02 to 3.08 Å) and 3.4 Er–Er (3.68 Å) bonds per nm², for the two new faces together.", "The slab is bare and stoichiometric. A learned potential (PET-OMat) chose its cut and starting positions, from which r²SCAN relaxed it. A reconstruction may have been missed, and no other thickness was tried.", "The remaining notes are on the crystal's structure and ground state.", "Er is calculated as trivalent, with its 4f electrons held in the core, so their moment and levels are left out. Its PAW file is pslibrary's, regenerated with an added f projector that was set by agreement with VASP."], "values": {"surface_energy_J_per_m2": 1.01, "work_function_eV": 3.6, "tensile_surface_stress_averaged_over_directions_N_per_m": 0.6, "outer_atoms_move_out_from_slab_middle_A": {"Mg": -0.25}}, "structure": {"cell": {"a": 5.997, "c": 9.763}, "sites": [["Er", "4f", "1/3", "2/3", 0.0638], ["Mg", "2a", 0, 0, 0], ["Mg", "6h", 0.829, 0.658, 0.25]], "relaxed_in": "r²SCAN", "starting_structure": "a measured one from the Crystallography Open Database", "slab": {"atoms": 24, "thickness_A": 10.4, "surface_cell": {"a": 6.0, "b": 9.76, "gamma": 90.0}}}, "ground_state": {"method": "r²SCAN", "program": "our DFT code", "energy_above_hull_meV_per_atom": 0, "magnetic_order_without_4f_moments": "none"}, "notes_on_the_results": {"notes": ["Another cut of this face gives 0.99 J/m²."]}, "run_times": {"this_property": ["The learned potential PET-OMat, first guess at the structure, which DFT may not use (12 atoms): 10 s on 4 vCPUs (AMD EPYC).", "The learned potential PET-OMat, screening and relaxations of candidate slabs, 3 runs (at most 112 atoms): from 46 s (1 face) to 4.9 min (12 faces) on 16 vCPUs (AMD EPYC), summing to 6.7 min.", "Our DFT code, r²SCAN relaxation in a fixed cell, 7 runs (cell with vacuum): from 39 s (24 atoms, 28 k-points, 5 steps) to 3.4 min (72 atoms, 14 k-points, 7 steps) on 16 vCPUs, summing to 13 min.", "Our DFT code, r²SCAN single point, 12 runs: from 14 s (12 atoms, 700 k-points) to 6.0 min (72 atoms, 30 k-points, cell with vacuum) on 16 vCPUs (Intel Xeon), summing to 27 min.", "Together these used 12 vCPU-hours.", "These runs were for 7 cuts of its faces together."]}}